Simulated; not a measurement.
{"formula": "Ni5Ga2Si", "space_group": "I4/mmm", "property": "relaxed structure and formation energy", "method": {"name": "r²SCAN", "program": "dft", "known_error": "On alloys and other crystals with few anions or none in our tests, it missed measured formation enthalpies by 0.05 eV per atom and volumes by 1.5% on average. Its competing phases and elements may have used any of our builds. Put on one zero, their energies agreed within 0.13 meV per atom in nine of ten, but about one magnetic run in fifty ended in another state."}, "notes": ["A learned potential took the relaxation's first steps, and DFT finished it. No distortion of lower symmetry was looked for, except any that an order of spins or orbitals brings, so the crystal may be unstable against one.", "The hull is built from a list of measured and predicted phases of these elements, in the same method. Most of those were relaxed by a learned potential and then loosely by DFT, which in a few left the potential's cell as it was.", "In our tests the cohesive energies of 22 transition metals missed by 0.4 eV per atom on average, and a compound carries its elements' errors in proportion.", "The states at the Fermi level are averaged over about 0.1 eV.", "A label such as Ni1 counts that element's sites, in the structure's order.", "The formation energy is relative to ferromagnetic fcc Ni, α-Ga and diamond Si.", "Our list of phases has no other structure of this formula, so none was compared."], "structure": {"cell": {"a": 3.637, "c": 13.535}, "sites": [["Ni", "2a", 0, 0, 0], ["Ni", "8g", 0, 0.5, 0.1212], ["Ga", "4e", 0, 0, 0.2442], ["Si", "2b", 0, 0, 0.5]], "relaxed_in": "r²SCAN", "before_relaxation": {"source": "a calculated one from the Alexandria database", "space_group": "I4/mmm", "cell": {"a": 3.687, "c": 13.662}, "sites": [["Ni", "2a", 0, 0, 0], ["Ni", "8g", 0, 0.5, 0.1209], ["Ga", "4e", 0, 0, 0.2441], ["Si", "2b", 0, 0, 0.5]]}}, "values": {"formation_energy_eV_per_atom": -0.345, "energy_above_hull_meV_per_atom": 88, "cohesive_energy_eV_per_atom": 4.55, "band_gap_eV": 0.0, "states_at_fermi_level_per_eV_per_atom": 0.42, "unenhanced_sommerfeld_coefficient_mJ_per_K2_per_mol_of_atoms": 0.98, "density_g_per_cm3": 8.55, "volume_Å3_per_atom": 11.19, "magnetic_order": "none", "dimensions_of_bonding": 3, "is_polar": false, "nearest_neighbours_Å": {"Ni–Ni": 2.45, "Ni–Si": 2.45, "Ni–Ga": 2.47}, "neighbours": {"Ni1": "8 Ni at 2.45 Å and 4 Si at 2.57 Å [cuboctahedron]", "Ni2": "6 Ni (2 at 2.45 and 4 at 2.57 Å), 2 Si at 2.45 Å and 4 Ga (2 at 2.47 and 2 at 2.57 Å) [cuboctahedron]", "Ga": "8 Ni (4 at 2.47 and 4 at 2.57 Å) and 4 Ga at 2.58 Å [cuboctahedron]", "Si": "12 Ni (8 at 2.45 and 4 at 2.57 Å) [cuboctahedron]"}, "shortest_distances_of_other_pairs_Å": {"Ga–Si": 3.46, "Si–Si": 3.64}, "lowest_mixture_of_other_formulas": [{"formula": "Ni6GaSi2", "space_group": "Pm", "share_of_atoms": 0.562, "formation_energy_eV_per_atom": -0.472, "structure_is_from": "the Materials Project"}, {"formula": "Ni13Ga9", "space_group": "C2/m", "share_of_atoms": 0.344, "formation_energy_eV_per_atom": -0.376, "structure_is_from": "the Materials Project"}, {"formula": "NiGa", "space_group": "P6/mmm", "share_of_atoms": 0.094, "formation_energy_eV_per_atom": -0.402, "structure_is_by_analogy": true}], "energy_above_that_mixture_meV_per_atom": 88}, "notes_on_the_results": {"notes": ["The NiGa in the mixture lies 41 meV per atom below a measured form, which is in space group Pm-3m (COD 1523760).", "No lower state came from starting with parallel or opposed spins. The first, coarse run had moments, which died in the relaxation."]}, "run_times": {"relaxation_and_ground_state": ["The learned potential PET-OMat, first guess at the structure, which DFT may not use (8 atoms): 9 s on 4 vCPUs (AMD EPYC).", "r²SCAN single point, 11 runs: from 3 s (8 atoms, 400 k-points, light settings) to 17 s (16 atoms, 196 k-points, spin-polarised, light settings) on 4 vCPUs (AMD EPYC), summing to 99 s.", "r²SCAN single point (16 atoms, 200 k-points, spin-polarised, light settings): 11 s on 16 vCPUs (Intel Xeon).", "r²SCAN relaxation, 3 runs (8 atoms): from 12 s to 14 s (both of those: 400 k-points, spin-polarised, 7 steps) on 16 vCPUs (AMD EPYC), summing to 38 s.", "r²SCAN single point with band energies (8 atoms, 512 k-points, bands at 223 k-points): 14 s on 4 vCPUs (AMD EPYC).", "Together these used 21 vCPU-minutes."]}}